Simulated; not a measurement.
{"formula": "Mg3CoCl8", "space_group": "R-3m", "property": "Bader charges", "method": {"name": "r²SCAN+U+rVV10 (U = 2.3 eV on Co), with Bader's analysis of the density", "program": "our DFT code", "known_error": "In our tests on over 100 crystals, our DFT code's and VASP's mean charges of an element differed by 0.01 e in the median, and by about 0.3 e at most, in perchlorates, where our DFT code's match a calculation with all the electrons."}, "notes": ["Sites are numbered by element in the order of the structure's list, and are given only where an element's atoms differ by 0.05 e or more.", "A Bader charge is not an oxidation state: in a salt it's usually smaller, and in an alloy it also counts how the atoms share the space.", "Our own script averages the atoms' charges, and gives any maximum of the density on a bond between two like atoms of a non-metal or metalloid to those atoms.", "The remaining notes are on the crystal's structure and ground state.", "In our tests on five chlorides and bromides, the gap in r²SCAN with a U was up to 1.5 eV too narrow.", "r²SCAN+U+rVV10 can choose the wrong magnetic order, or give one to a crystal that really has none."], "structure": {"cell": {"a": 7.209, "c": 17.446}, "sites": [["Mg", "9d", 0.5, 0, 0.5], ["Co", "3b", 0, 0, 0.5], ["Cl", "6c", 0, 0, 0.2452], ["Cl", "18h", 0.1647, 0.8353, 0.5777]], "relaxed_in": "r²SCAN+U+rVV10 (U = 2.3 eV on Co)", "starting_structure": "a calculated one from the Alexandria database"}, "values": {"mean_charges_e": {"Mg": 1.74, "Co": 1.27, "Cl": -0.81}, "charges_of_unlike_sites_e": {"Cl1": -0.87, "Cl2": -0.79}, "mean_basin_volumes_Å3": {"Mg": 5.4, "Co": 10.6, "Cl": 29.3}}, "ground_state": {"method": "r²SCAN+U+rVV10", "program": "our DFT code", "energy_above_hull_meV_per_atom": 2, "magnetic_order": "antiferromagnetic"}, "notes_on_the_results": {"notes": ["The remaining notes are on the crystal's structure and ground state.", "The crystal's relaxation began in space group C2/m with 12 atoms in the primitive cell, and ended within 0.03 Å of the higher symmetry of space group R-3m.", "The spins lie 7.2 Å or more apart and hardly couple, so they would be paramagnetic at all but the lowest temperatures."]}, "run_times": {"this_property": ["Our DFT code, r²SCAN+U+rVV10 single point with Bader charges (24 atoms, 72 k-points, spin-polarised): 52 s on 16 vCPUs (Intel Xeon)."]}}